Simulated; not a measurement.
{"formula": "KCrOsO6", "space_group": "P312", "property": "refractive index and optical absorption", "method": {"name": "r²SCAN by independent particles, moved to HSE06's gap, without excitons, local fields, phonons or spin–orbit coupling", "program": "dft", "known_error": "We have no test on magnets, and in our tests on 54 other crystals with direct gaps over 1.2 eV, it missed the refractive index measured below the gap by 3% on average."}, "notes": ["Spin–orbit coupling, which is left out, narrows the band gap by an estimated 0.08 eV, and may move the onsets by as much.", "HSE06 can hold up moments and open a false gap in a compound that is really a metal, as many with one d electron or a mixed valence are.", "The onsets share the error of HSE06's gap. In our tests on 44 magnetic insulators of 3d metals, HSE06 missed the measured gap, mostly an edge of absorption, by 0.7 eV on average, and was usually too wide.", "The remaining notes are on the crystal's structure and ground state.", "r²SCAN can choose the wrong magnetic order, or give one to a crystal that really has none."], "caution": "Some of these results are doubtful; see the notes after them.", "structure": {"cell": {"a": 5.107, "c": 5.852}, "sites": [["K", "1a", 0, 0, 0], ["Cr", "1d", "1/3", "2/3", 0.5], ["Os", "1f", "2/3", "1/3", 0.5], ["O", "6l", 0.3933, 0.0083, 0.6778]], "relaxed_in": "r²SCAN", "starting_structure": "a calculated one from the Alexandria database"}, "values": {"refractive_index_at_long_wavelengths": 2.82, "electronic_permittivity": 7.97, "refractive_index_at_589_nm": 2.97, "refractive_index_at_589_nm_by_polarisation": {"across c": 3.42, "along c": 2.25}, "birefringence_at_long_wavelengths": 1.008, "birefringence_at_589_nm": 2.252, "abbe_number": null, "onset_of_direct_absorption_at_1_per_μm_eV": 1.35, "onset_above_band_gap_eV": 0.12, "onset_of_direct_absorption_at_10_per_μm_eV": 1.69, "direct_absorption_at_589_nm_per_μm": 52, "efficiency_of_an_ideal_solar_cell_0.5_μm_thick_by_direct_absorption_percent": 29.1}, "ground_state": {"method": "r²SCAN", "program": "dft", "energy_above_hull_meV_per_atom": 99, "magnetic_order": "antiferromagnetic", "kind_of_order_is_decided_in_this_method": false}, "notes_on_the_results": {"notes": ["Every transition is moved up by 0.94 eV, which makes the least direct gap 1.34 eV, as in HSE06. The band gap in HSE06 is 1.22 eV, and without phonons nothing is absorbed between the two.", "The transition across r²SCAN's least direct gap is forbidden or nearly so: its Kane energy 2|p|²/m is under 0.01 eV. No transition at that point up to 3.0 eV higher has a mean Kane energy of 1 eV.", "The polarisations' onsets lie close together: their spread, from where one reaches 1 per μm to where all do, is 0.03 eV.", "Up to 8 eV, the mean ε₂, smoothed by 0.1 eV, has peaks of 17 at 1.9 eV, 5.9 at 4.4 eV, 4.6 at 6.4 eV and 3.4 at 7.5 eV.", "Light of 589 nm lies above the direct gap, so the index there is the real part of a complex one, which we haven't tested and which can change fast with the wavelength. The mean index doesn't rise from 656 nm to 486, where it is 4.99 and 0.81, so it has no Abbe number.", "Sunlight (AM1.5G) offers 38.8 mA/cm² above the band gap of 1.22 eV, of which a film 500 nm thick on a mirror, with no reflection at its front, absorbs 34.1 by direct transitions. With only the radiative loss of a perfect absorber with that gap, a film's efficiency would be 29.1%. That is as uncertain as the absorption near the edge.", "The shift exceeds the gap that it corrects, so the strength of the absorption near the edge is uncertain. Where that absorption is strong, the index is uncertain too, even at long wavelengths. In a magnet one shift for all transitions is crude, and those within an ion's own shell, which colour many such crystals, are missing. Its magnetic order, with its orbitals, has less symmetry than the given structure, and so adds to any difference between polarisations. Domains, or warmth, would average that part out. If p, d or f levels of Os form a band edge, spin–orbit coupling mixes them, which can brighten a weak or forbidden transition, though not one that parity forbids.", "The order of its spins splits polarisations that the given structure makes alike, so the spread of the onsets is unsure, and the birefringence may owe something to that order.", "The remaining notes are on the crystal's structure and ground state.", "The magnetic order is undecided, since the states that were compared may fill their orbitals differently.", "In its magnetic order, a distortion strains the crystal by up to 0.3% and shifts atoms by up to 0.01 Å, which is averaged out in the structure that is given.", "Without a U, the gap in r²SCAN of a compound with moments on an open d shell can be several times too narrow."]}, "run_times": {"this_property": ["HSE06 single point with band energies (18 atoms, 36 k-points, bands at 7 k-points, spin-polarised): 80 s on 16 vCPUs (Intel Xeon).", "r²SCAN single point with independent-particle optics (18 atoms, 144 k-points, 151 bands, k·p interpolation between the k-points, spin-polarised): 42 s on 16 vCPUs (AMD EPYC).", "r²SCAN single point with independent-particle optics (18 atoms, 144 k-points, 1 k-point for the optics, 42 empty bands, spin-polarised): 23 s on 16 vCPUs (AMD EPYC).", "Together these used 39 vCPU-minutes."]}}